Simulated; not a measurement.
{"formula": "Sc2IrIn", "space_group": "P4/mmm", "property": "Bader charges", "method": {"name": "r²SCAN, with Bader's analysis of the density", "program": "our DFT code", "known_error": "In our tests on over 100 crystals, our DFT code's and VASP's mean charges of an element differed by 0.01 e in the median, and by about 0.3 e at most, in perchlorates, where our DFT code's match a calculation with all the electrons."}, "notes": ["A Bader charge is not an oxidation state: in a salt it's usually smaller, and in an alloy it also counts how the atoms share the space.", "Our own script averages the atoms' charges, and gives any maximum of the density on a bond between two like atoms of a non-metal or metalloid to those atoms.", "Electrons between the atoms, as in an electride, count as an atom's unless the density has a maximum there.", "The values leave out spin–orbit coupling."], "values": {"mean_charges_e": {"Sc": 1.51, "Ir": -1.96, "In": -1.06}, "mean_basin_volumes_Å3": {"Sc": 11.3, "Ir": 26.1, "In": 29.6}}, "structure": {"cell": {"a": 3.142, "c": 7.928}, "sites": [["Sc", "2g", 0, 0, 0.2107], ["Ir", "1c", 0.5, 0.5, 0], ["In", "1d", 0.5, 0.5, 0.5]], "relaxed_in": "r²SCAN", "starting_structure": "a calculated one, made by putting other elements into a structure from the Materials Project or the Crystallography Open Database and relaxing it with the learned potential PET-OMat"}, "ground_state": {"method": "r²SCAN", "program": "our DFT code", "energy_above_hull_meV_per_atom": 9, "magnetic_order": "none"}, "run_times": {"this_property": ["Our DFT code, r²SCAN single point with Bader charges (4 atoms, 2,700 k-points): 19 s on 4 vCPUs (AMD EPYC)."]}}